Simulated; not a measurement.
{"material": "ScGa₂ on ZnSe(001)", "family": "metallic compounds on III–V and II–VI semiconductors", "design": {"semiconductor": "ZnSe", "face": "(001)", "contact": "ScGa2"}, "name": "ScGa₂ on ZnSe(001)", "semiconductor": "ZnSe", "semiconductor_face": "(001)", "contact": "ScGa2", "contact_structure": "relaxed from COD 1523235", "contact_space_group": "Imma", "spin": "none, so any magnetic order is left out", "terminating_element": null, "segregated_element": null, "method": "Periodic cells of alternating semiconductor and contact, each with two interfaces and its own orientation of the contact, which takes the strain. The learned potential PET-MAD chose each cell's endings and arrangement. Our DFT code then relaxed all but the semiconductor's middle in r²SCAN (PAW, 480 eV). A barrier joins r²SCAN's Fermi level to the bulk's HSE06 band edges through the electrostatic potential in that middle, with spin–orbit coupling in the valence edge. It and the interface energy are means of the cell's two interfaces. The interface energy is against the bulk semiconductor and the strained contact, whose strain energy is the learned potential's, at the chemical potentials given, which are in the middle of any range that is left free, and against the pure element for any added atoms. That with no reservoir has each cell at the potentials that favour it least, of those that the two crystals allow. A relaxation has settled once its forces are under 0.12 eV/Å and the next step promises under 0.03 eV, or once they are under 0.35 eV/Å and two steps have gained under 0.03 eV.", "check_against_measurements": {"summary": "This method failed its comparison with measurements on such contacts. Against 47 published barriers of cleanly laid contacts on III–V crystals, nearly all pure metals and two on an antimony-covered face, it was 0.30 eV off (root mean square), and 0.19 eV too low on average. The difference between two contacts on one crystal was 0.22 eV off, which is worse than the 0.17 eV of predicting none, though the difference between two semiconductors under one metal did beat that. These compounds, the ordered alloys and interface energies are unchecked. So these values are this method's, and aren't known to be a real contact's.", "properties": {}}, "notes": ["every interface is clean and at 0 K; the search lets the outer 3 to 4 Å of each crystal mix, which for a reactive metal can take up most or all of the contact, as that may be only 11 Å thick", "the search is short and can miss the lowest arrangement, and the barriers have no image lowering or band bending", "the k-mesh is shifted to leave out the zone's centre, so states at a band's very edge aren't sampled; a negative barrier means that the Fermi level lies in the band, and its size is rough", "VASP supplied the band edges' small steps from the k-mesh to the true extrema, and the spin–orbit shift", "the comparison with measurements above has no II–VI crystal; in a separate one, electron barriers on ZnS, ZnTe and CdTe were nearly 0.4 eV too low"], "caution": "Some of these results are doubtful; see the notes after them.", "electron_barrier_eV": 0.91, "hole_barrier_eV": 1.38, "hse06_band_gap_eV": 2.29, "interface_energy_J_per_m2": -0.06, "interface_energy_with_no_reservoir_J_per_m2": 1.14, "values_are": "means over the cells", "cells_without_a_result": 0, "barrier_standard_error_eV": 0.14, "barrier_standard_error_is": "from the difference between a cell's two interfaces", "chemical_potentials_against_the_elements_eV": {"Zn": -0.85, "Se": -0.85, "Sc": -0.96, "Ga": -0.48}, "cells": [{"contact_face": "(010)", "contact_strains_percent": [1.9, -2.0], "area_angstrom2": 64.2, "formula": "Ga32Sc21Se39Zn32", "electron_barrier_eV": 1.01, "hole_barrier_eV": 1.28, "interface_energy_J_per_m2": -0.17, "rough_electron_barriers_at_the_semiconductors_upper_and_lower_faces_from_the_field_in_its_middle_eV": [1.2, 0.83], "k_mesh": [4, 4, 1], "largest_force_eV_per_angstrom": 0.068, "relaxation_settled": true, "thickest_mixed_layer_angstrom": 1.2, "contact_atoms": 53, "contact_atoms_over_3.6_angstrom_from_the_semiconductors": 38, "structure_from_the_learned_potential": {"lattice_angstrom": [[8.015, 0.0, 0.0], [0.0, 8.015, 0.0], [-0.396, -1.93, 40.775]], "species": ["Ga", "Ga", "Ga", "Ga", "Ga", "Ga", "Ga", "Ga", "Sc", "Sc", "Sc", "Sc", "Se", "Zn", "Se", "Se", "Sc", "Se", "Se", "Zn", "Zn", "Zn", "Se", "Se", "Se", "Se", "Zn", "Zn", "Zn", "Zn", "Se", "Se", "Se", "Se", "Zn", "Zn", "Zn", "Zn", "Se", "Se", "Se", "Se", "Zn", "Zn", "Zn", "Zn", "Se", "Se", "Se", "Se", "Zn", "Zn", "Zn", "Zn", "Se", "Se", "Se", "Se", "Zn", "Zn", "Zn", "Zn", "Se", "Se", "Se", "Se", "Zn", "Zn", "Zn", "Zn", "Se", "Se", "Se", "Se", "Zn", "Zn", "Zn", "Zn", "Se", "Se", "Se", "Se", "Sc", "Sc", "Se", "Se", "Sc", "Sc", "Ga", "Ga", "Ga", "Ga", "Ga", "Ga", "Ga", "Ga", "Sc", "Sc", "Sc", "Sc", "Ga", "Ga", "Ga", "Ga", "Ga", "Ga", "Ga", "Ga", "Sc", "Sc", "Sc", "Sc", "Ga", "Ga", "Ga", "Ga", "Ga", "Ga", "Ga", "Ga", "Sc", "Sc", "Sc", "Sc"], "cartesian_positions_angstrom": [[1.362, 7.958, -15.691], [1.414, 3.939, -15.366], [2.911, 5.961, -15.474], [2.927, 1.928, -15.472], [5.475, 5.967, -15.211], [5.498, 1.91, -15.156], [6.79, 3.958, -14.689], [6.687, 7.916, -14.35], [0.508, 1.865, -13.602], [0.635, 6.043, -13.556], [3.893, 3.941, -13.518], [3.911, 7.948, -13.557], [1.736, 8.022, -12.346], [6.585, 4.026, -12.158], [4.265, 5.893, -11.613], [4.254, 1.991, -11.486], [6.288, 7.774, -11.169], [7.79, 2.093, -11.03], [7.914, 5.724, -11.019], [2.3, 5.896, -9.962], [2.168, 1.966, -9.968], [5.826, 2.257, -9.452], [5.976, 8.027, -8.54], [2.054, 7.946, -8.595], [2.066, 3.944, -8.518], [5.938, 4.328, -8.433], [0.035, -0.011, -7.116], [7.96, 4.008, -7.138], [3.971, 7.988, -7.059], [4.042, 3.992, -7.02], [3.993, 6.016, -5.644], [4.004, 1.972, -5.661], [0.012, 6.015, -5.696], [0.01, 2.0, -5.714], [6.011, 2.004, -4.25], [6.011, 6.011, -4.25], [2.004, 2.004, -4.25], [2.004, 6.011, -4.25], [6.011, 4.007, -2.834], [6.011, 8.014, -2.834], [2.004, 4.007, -2.834], [2.004, 8.014, -2.834], [0.0, 8.014, -1.417], [0.0, 4.007, -1.417], [4.007, 8.014, -1.417], [4.007, 4.007, -1.417], [0.0, 2.004, 0.0], [0.0, 6.011, 0.0], [4.007, 2.004, 0.0], [4.007, 6.011, 0.0], [2.004, 6.011, 1.417], [2.004, 2.004, 1.417], [6.011, 6.011, 1.417], [6.011, 2.004, 1.417], [2.004, 8.014, 2.834], [2.004, 4.007, 2.834], [6.011, 8.014, 2.834], [6.011, 4.007, 2.834], [4.007, 4.007, 4.25], [4.007, 8.014, 4.25], [0.0, 4.007, 4.25], [0.0, 0.0, 4.25], [3.993, 6.02, 5.66], [3.944, 1.99, 5.677], [0.036, 6.008, 5.673], [0.009, 2.007, 5.664], [5.982, 1.915, 7.027], [6.008, 6.137, 7.043], [2.028, 6.019, 7.126], [1.958, 2.025, 7.146], [5.889, 4.017, 8.305], [6.307, 0.032, 8.484], [1.991, 4.017, 8.604], [2.022, 7.99, 8.622], [4.229, 0.098, 9.561], [7.812, 4.012, 9.716], [4.092, 3.984, 9.933], [1.726, 7.039, 10.93], [4.098, 6.134, 11.198], [7.549, 5.989, 11.258], [7.888, 2.132, 11.258], [4.34, 1.909, 11.331], [6.373, 0.313, 12.3], [7.348, 3.97, 13.025], [1.94, 4.07, 13.18], [1.605, 0.008, 13.199], [3.334, 1.935, 13.746], [3.422, 6.133, 13.772], [6.463, 6.021, 15.097], [6.532, 1.998, 14.994], [5.066, 0.031, 15.108], [5.054, 4.003, 15.274], [2.414, 4.029, 15.897], [0.917, 6.038, 16.002], [0.949, 2.003, 16.037], [2.424, 0.002, 16.024], [4.245, 2.01, 17.176], [4.237, 6.025, 17.199], [7.254, 4.004, 17.191], [7.214, 0.016, 17.199], [0.992, 2.01, 18.666], [0.982, 6.022, 18.645], [2.47, 4.017, 18.668], [2.494, 0.009, 18.67], [4.982, 4.013, 19.176], [5.004, 0.012, 19.184], [6.487, 6.012, 19.241], [6.488, 2.018, 19.252], [0.248, 4.005, 20.606], [0.249, 0.018, 20.598], [3.245, 6.015, 20.6], [3.244, 2.017, 20.606], [5.028, 4.005, 21.839], [5.033, 0.015, 21.835], [6.494, 6.015, 21.925], [6.526, 2.012, 21.938], [0.993, 6.022, 22.501], [1.028, 2.012, 22.646], [2.498, 0.005, 22.605], [2.496, 4.022, 22.611], [4.265, 6.03, 23.817], [4.286, 2.001, 23.854], [7.29, 0.025, 23.89], [7.304, 4.002, 23.897]]}, "structure_relaxed_in_r2scan": {"lattice_angstrom": [[8.015, 0.0, 0.0], [0.0, 8.015, 0.0], [-0.351, -1.922, 40.802]], "species": ["Ga", "Ga", "Ga", "Ga", "Ga", "Ga", "Ga", "Ga", "Sc", "Sc", "Sc", "Sc", "Se", "Zn", "Se", "Se", "Sc", "Se", "Se", "Zn", "Zn", "Zn", "Se", "Se", "Se", "Se", "Zn", "Zn", "Zn", "Zn", "Se", "Se", "Se", "Se", "Zn", "Zn", "Zn", "Zn", "Se", "Se", "Se", "Se", "Zn", "Zn", "Zn", "Zn", "Se", "Se", "Se", "Se", "Zn", "Zn", "Zn", "Zn", "Se", "Se", "Se", "Se", "Zn", "Zn", "Zn", "Zn", "Se", "Se", "Se", "Se", "Zn", "Zn", "Zn", "Zn", "Se", "Se", "Se", "Se", "Zn", "Zn", "Zn", "Zn", "Se", "Se", "Se", "Se", "Sc", "Sc", "Se", "Se", "Sc", "Sc", "Ga", "Ga", "Ga", "Ga", "Ga", "Ga", "Ga", "Ga", "Sc", "Sc", "Sc", "Sc", "Ga", "Ga", "Ga", "Ga", "Ga", "Ga", "Ga", "Ga", "Sc", "Sc", "Sc", "Sc", "Ga", "Ga", "Ga", "Ga", "Ga", "Ga", "Ga", "Ga", "Sc", "Sc", "Sc", "Sc"], "cartesian_positions_angstrom": [[1.354, 7.953, -15.68], [1.391, 3.93, -15.402], [2.876, 5.936, -15.48], [2.887, 1.938, -15.472], [5.454, 5.935, -15.181], [5.461, 1.935, -15.123], [6.843, 3.948, -14.717], [6.73, 7.926, -14.532], [0.472, 1.858, -13.597], [0.576, 6.03, -13.583], [3.892, 3.952, -13.511], [3.923, 7.925, -13.551], [1.726, 7.992, -12.403], [6.664, 3.991, -12.171], [4.293, 5.884, -11.599], [4.214, 2.015, -11.463], [6.321, 7.759, -11.174], [7.807, 2.07, -10.996], [7.925, 5.711, -11.004], [2.292, 5.909, -9.992], [2.166, 1.973, -9.95], [5.817, 2.281, -9.458], [5.972, 8.041, -8.539], [2.054, 7.946, -8.591], [2.072, 3.962, -8.509], [5.941, 4.339, -8.415], [0.026, -0.004, -7.129], [7.964, 4.013, -7.137], [3.971, 7.988, -7.068], [4.042, 3.994, -7.012], [3.994, 6.02, -5.635], [4.004, 1.972, -5.655], [0.013, 6.021, -5.69], [0.011, 2.002, -5.707], [6.011, 2.004, -4.25], [6.011, 6.011, -4.25], [2.004, 2.004, -4.25], [2.004, 6.011, -4.25], [6.011, 4.007, -2.834], [6.011, 8.014, -2.834], [2.004, 4.007, -2.834], [2.004, 8.014, -2.834], [0.0, 8.014, -1.417], [0.0, 4.007, -1.417], [4.007, 8.014, -1.417], [4.007, 4.007, -1.417], [0.0, 2.004, 0.0], [0.0, 6.011, 0.0], [4.007, 2.004, 0.0], [4.007, 6.011, 0.0], [2.004, 6.011, 1.417], [2.004, 2.004, 1.417], [6.011, 6.011, 1.417], [6.011, 2.004, 1.417], [2.004, 8.014, 2.834], [2.004, 4.007, 2.834], [6.011, 8.014, 2.834], [6.011, 4.007, 2.834], [4.007, 4.007, 4.25], [4.007, 8.014, 4.25], [0.0, 4.007, 4.25], [0.0, 0.0, 4.25], [3.989, 6.018, 5.66], [3.947, 1.992, 5.675], [0.038, 6.007, 5.665], [0.015, 2.007, 5.659], [5.986, 1.915, 7.024], [6.012, 6.133, 7.038], [2.022, 6.019, 7.137], [1.962, 2.025, 7.155], [5.912, 4.017, 8.308], [6.311, 0.027, 8.47], [1.986, 4.014, 8.607], [1.986, 7.99, 8.622], [4.214, 0.088, 9.509], [7.818, 3.99, 9.745], [4.102, 3.979, 9.923], [1.767, 7.062, 10.968], [4.142, 6.142, 11.187], [7.599, 6.002, 11.265], [7.84, 2.123, 11.313], [4.282, 1.887, 11.268], [6.277, 0.274, 12.224], [7.412, 4.006, 13.043], [2.017, 4.048, 13.173], [1.669, 0.023, 13.253], [3.43, 1.934, 13.737], [3.459, 6.138, 13.763], [6.457, 6.017, 15.067], [6.483, 2.008, 14.97], [5.08, 0.022, 15.108], [5.058, 4.013, 15.248], [2.381, 4.034, 15.858], [0.933, 6.043, 16.041], [0.937, 2.014, 16.029], [2.411, 0.017, 15.992], [4.142, 2.023, 17.18], [4.148, 6.022, 17.196], [7.293, 4.016, 17.181], [7.26, 0.018, 17.184], [0.977, 2.012, 18.67], [0.983, 6.022, 18.683], [2.482, 4.013, 18.659], [2.502, 0.012, 18.672], [4.999, 4.013, 19.188], [5.012, 0.014, 19.19], [6.49, 6.018, 19.213], [6.488, 2.017, 19.225], [0.258, 4.007, 20.6], [0.262, 0.023, 20.6], [3.224, 6.017, 20.613], [3.212, 2.019, 20.639], [4.999, 4.011, 21.839], [5.006, 0.018, 21.841], [6.478, 6.018, 21.912], [6.508, 2.016, 21.949], [0.984, 6.028, 22.521], [1.01, 2.009, 22.606], [2.497, 0.006, 22.628], [2.492, 4.024, 22.641], [4.288, 6.026, 23.847], [4.298, 2.007, 23.874], [7.267, 0.012, 23.913], [7.295, 4.015, 23.907]]}}, {"contact_face": "(011)", "contact_strains_percent": [5.8, -3.6], "area_angstrom2": 64.2, "formula": "Ga35Sc22Se39Zn32", "electron_barrier_eV": 0.81, "hole_barrier_eV": 1.48, "interface_energy_J_per_m2": -0.1, "rough_electron_barriers_at_the_semiconductors_upper_and_lower_faces_from_the_field_in_its_middle_eV": [0.7, 0.92], "k_mesh": [6, 2, 1], "largest_force_eV_per_angstrom": 0.044, "relaxation_settled": true, "thickest_mixed_layer_angstrom": 1.0, "contact_atoms": 57, "contact_atoms_over_3.6_angstrom_from_the_semiconductors": 41, "structure_from_the_learned_potential": {"lattice_angstrom": [[4.007, 4.007, 0.0], [-8.015, 8.015, 0.0], [-1.15, 4.339, 42.125]], "species": ["Ga", "Ga", "Ga", "Ga", "Sc", "Sc", "Sc", "Ga", "Ga", "Sc", "Ga", "Ga", "Sc", "Se", "Sc", "Se", "Se", "Se", "Se", "Se", "Zn", "Zn", "Zn", "Zn", "Se", "Se", "Se", "Se", "Zn", "Zn", "Zn", "Zn", "Se", "Se", "Se", "Se", "Zn", "Zn", "Zn", "Zn", "Se", "Se", "Se", "Se", "Zn", "Zn", "Zn", "Zn", "Se", "Se", "Se", "Se", "Zn", "Zn", "Zn", "Zn", "Se", "Se", "Se", "Se", "Zn", "Zn", "Zn", "Zn", "Se", "Se", "Se", "Se", "Zn", "Zn", "Zn", "Zn", "Se", "Se", "Se", "Se", "Zn", "Zn", "Zn", "Zn", "Se", "Se", "Se", "Se", "Sc", "Sc", "Sc", "Sc", "Ga", "Se", "Ga", "Ga", "Ga", "Ga", "Ga", "Ga", "Sc", "Sc", "Sc", "Ga", "Ga", "Sc", "Sc", "Sc", "Ga", "Ga", "Ga", "Ga", "Ga", "Ga", "Ga", "Ga", "Ga", "Ga", "Ga", "Ga", "Sc", "Sc", "Sc", "Sc", "Sc", "Sc", "Ga", "Ga", "Ga", "Ga", "Ga", "Ga"], "cartesian_positions_angstrom": [[-4.203, 6.243, -16.544], [-0.24, 4.829, -16.514], [-4.288, 11.707, -16.561], [-2.655, 9.947, -15.922], [-1.479, 2.062, -15.807], [-5.4, 8.815, -15.804], [-1.517, 7.322, -15.649], [-2.619, 4.57, -15.521], [1.385, 3.259, -15.353], [-4.193, 5.919, -13.611], [1.054, 6.538, -13.617], [-3.788, 9.364, -13.499], [-0.464, 4.133, -13.416], [-5.93, 7.848, -13.415], [3.508, 4.215, -13.294], [-2.026, 7.726, -13.124], [-0.074, 2.163, -11.522], [0.11, 5.773, -11.371], [-4.122, 10.406, -11.28], [-3.945, 5.606, -11.119], [1.861, 2.023, -9.957], [-6.005, 6.046, -9.939], [-1.935, 2.003, -9.898], [-1.941, 6.043, -9.887], [-6.025, 8.051, -8.544], [-2.024, 8.039, -8.513], [1.999, 4.007, -8.498], [-1.959, 3.995, -8.487], [-4.004, 4.019, -7.105], [-4.016, 8.014, -7.091], [-4.002, 12.01, -7.085], [0.01, 4.005, -7.046], [0.005, 1.988, -5.665], [-0.001, 6.027, -5.672], [-4.012, 6.012, -5.678], [-4.007, 10.014, -5.674], [-6.011, 6.011, -4.25], [2.004, 2.004, -4.25], [-2.004, 2.004, -4.25], [-2.004, 6.011, -4.25], [-6.011, 8.014, -2.834], [2.004, 4.007, -2.834], [-2.004, 4.007, -2.834], [-2.004, 8.014, -2.834], [0.0, 8.014, -1.417], [-4.007, 8.014, -1.417], [4.007, 4.007, -1.417], [0.0, 4.007, -1.417], [-4.007, 6.011, 0.0], [-4.007, 10.018, 0.0], [0.0, 2.004, 0.0], [0.0, 6.011, 0.0], [-2.004, 2.004, 1.417], [-2.004, 6.011, 1.417], [-2.004, 10.018, 1.417], [2.004, 2.004, 1.417], [-2.004, 4.007, 2.834], [-2.004, 8.014, 2.834], [-6.011, 8.014, 2.834], [2.004, 4.007, 2.834], [4.007, 4.007, 4.25], [0.0, 4.007, 4.25], [0.0, 8.014, 4.25], [-4.007, 8.014, 4.25], [-0.01, 2.002, 5.677], [-0.006, 6.012, 5.678], [-3.99, 6.01, 5.677], [-4.015, 10.018, 5.673], [-1.997, 10.001, 7.055], [1.993, 2.026, 7.078], [1.993, 6.002, 7.09], [-1.994, 6.009, 7.105], [-6.019, 8.004, 8.46], [-1.982, 3.993, 8.528], [-1.985, 8.029, 8.524], [1.963, 4.011, 8.536], [-4.044, 8.037, 9.86], [-8.004, 8.027, 9.858], [-3.968, 3.998, 9.927], [-0.023, 3.982, 10.002], [-4.067, 10.039, 11.294], [-3.842, 6.064, 11.354], [-0.089, 6.036, 11.419], [-0.001, 1.909, 11.413], [-1.928, 9.391, 12.811], [1.911, 6.016, 13.216], [2.088, 2.402, 13.224], [-2.106, 5.843, 13.456], [-6.386, 7.789, 13.894], [-0.266, 3.834, 14.008], [-3.947, 3.915, 14.408], [-3.965, 8.563, 14.46], [3.502, 4.311, 15.232], [-4.686, 6.374, 15.509], [-0.184, 5.855, 15.86], [-3.11, 10.438, 16.306], [-1.491, 2.674, 16.404], [-2.08, 7.822, 16.452], [-5.858, 9.117, 16.527], [1.345, 3.939, 16.545], [-2.807, 5.144, 16.543], [-4.753, 6.371, 18.455], [-0.765, 5.033, 18.515], [3.481, 3.793, 18.392], [-3.66, 9.103, 18.501], [-3.659, 3.718, 18.445], [0.471, 2.479, 18.47], [-5.991, 8.79, 19.44], [-2.036, 7.456, 19.415], [-1.951, 2.13, 19.354], [-2.953, 10.684, 20.542], [-2.969, 5.352, 20.549], [1.114, 4.055, 20.505], [-5.336, 10.373, 21.46], [-1.343, 9.03, 21.466], [-1.308, 3.719, 21.437], [-0.226, 1.077, 21.467], [-4.275, 7.732, 21.539], [-0.227, 6.424, 21.452], [-3.137, 10.269, 23.446], [-3.199, 4.941, 23.45], [0.856, 3.648, 23.405], [-6.089, 9.014, 23.531], [-2.099, 7.646, 23.485], [-2.042, 2.356, 23.482], [-0.481, 0.565, 24.259], [-4.506, 7.319, 24.435], [-0.434, 6.041, 24.348]]}, "structure_relaxed_in_r2scan": {"lattice_angstrom": [[4.007, 4.007, 0.0], [-8.015, 8.015, 0.0], [-1.249, 4.624, 42.067]], "species": ["Ga", "Ga", "Ga", "Ga", "Sc", "Sc", "Sc", "Ga", "Ga", "Sc", "Ga", "Ga", "Sc", "Se", "Sc", "Se", "Se", "Se", "Se", "Se", "Zn", "Zn", "Zn", "Zn", "Se", "Se", "Se", "Se", "Zn", "Zn", "Zn", "Zn", "Se", "Se", "Se", "Se", "Zn", "Zn", "Zn", "Zn", "Se", "Se", "Se", "Se", "Zn", "Zn", "Zn", "Zn", "Se", "Se", "Se", "Se", "Zn", "Zn", "Zn", "Zn", "Se", "Se", "Se", "Se", "Zn", "Zn", "Zn", "Zn", "Se", "Se", "Se", "Se", "Zn", "Zn", "Zn", "Zn", "Se", "Se", "Se", "Se", "Zn", "Zn", "Zn", "Zn", "Se", "Se", "Se", "Se", "Sc", "Sc", "Sc", "Sc", "Ga", "Se", "Ga", "Ga", "Ga", "Ga", "Ga", "Ga", "Sc", "Sc", "Sc", "Ga", "Ga", "Sc", "Sc", "Sc", "Ga", "Ga", "Ga", "Ga", "Ga", "Ga", "Ga", "Ga", "Ga", "Ga", "Ga", "Ga", "Sc", "Sc", "Sc", "Sc", "Sc", "Sc", "Ga", "Ga", "Ga", "Ga", "Ga", "Ga"], "cartesian_positions_angstrom": [[-4.153, 6.205, -16.494], [-0.289, 5.01, -16.067], [-4.258, 11.677, -16.562], [-2.592, 9.971, -15.999], [-0.873, 2.292, -16.119], [-5.445, 8.926, -15.938], [-1.605, 7.4, -15.56], [-2.68, 4.423, -15.43], [1.494, 3.449, -15.13], [-4.246, 5.926, -13.579], [1.105, 6.139, -14.024], [-3.916, 9.484, -13.538], [-0.641, 3.993, -13.259], [-5.953, 7.848, -13.529], [3.527, 4.294, -13.242], [-2.17, 7.834, -13.088], [-0.068, 2.145, -11.413], [0.113, 5.85, -11.498], [-4.144, 10.428, -11.231], [-3.952, 5.6, -11.098], [1.882, 2.033, -9.898], [-6.026, 6.036, -9.941], [-2.019, 1.973, -9.914], [-1.908, 6.034, -9.935], [-6.028, 8.037, -8.512], [-2.023, 8.02, -8.509], [1.973, 4.02, -8.454], [-1.966, 3.989, -8.497], [-4.001, 4.025, -7.121], [-4.015, 8.002, -7.091], [-4.012, 12.013, -7.08], [-0.02, 4.006, -7.034], [0.001, 1.989, -5.65], [-0.005, 6.035, -5.666], [-4.012, 6.008, -5.669], [-4.006, 10.009, -5.669], [-6.011, 6.011, -4.25], [2.004, 2.004, -4.25], [-2.004, 2.004, -4.25], [-2.004, 6.011, -4.25], [-6.011, 8.014, -2.834], [2.004, 4.007, -2.834], [-2.004, 4.007, -2.834], [-2.004, 8.014, -2.834], [0.0, 8.014, -1.417], [-4.007, 8.014, -1.417], [4.007, 4.007, -1.417], [0.0, 4.007, -1.417], [-4.007, 6.011, 0.0], [-4.007, 10.018, 0.0], [0.0, 2.004, 0.0], [0.0, 6.011, 0.0], [-2.004, 2.004, 1.417], [-2.004, 6.011, 1.417], [-2.004, 10.018, 1.417], [2.004, 2.004, 1.417], [-2.004, 4.007, 2.834], [-2.004, 8.014, 2.834], [-6.011, 8.014, 2.834], [2.004, 4.007, 2.834], [4.007, 4.007, 4.25], [0.0, 4.007, 4.25], [0.0, 8.014, 4.25], [-4.007, 8.014, 4.25], [-0.004, 1.994, 5.671], [-0.001, 6.005, 5.67], [-3.991, 6.003, 5.67], [-4.007, 10.013, 5.668], [-1.994, 9.972, 7.066], [2.002, 1.991, 7.081], [1.999, 5.97, 7.087], [-1.993, 5.994, 7.102], [-5.984, 7.974, 8.469], [-1.991, 3.968, 8.497], [-1.981, 7.998, 8.523], [1.968, 3.973, 8.519], [-4.018, 7.965, 9.914], [-7.99, 7.972, 9.844], [-3.961, 3.954, 9.935], [-0.034, 3.958, 9.983], [-3.998, 9.991, 11.292], [-3.808, 5.969, 11.374], [-0.099, 5.995, 11.396], [-0.037, 1.878, 11.342], [-1.882, 9.453, 12.905], [1.894, 5.96, 13.178], [2.05, 2.296, 13.111], [-2.083, 5.811, 13.535], [-6.367, 7.823, 14.005], [-0.26, 3.801, 13.948], [-3.929, 3.806, 14.508], [-3.956, 8.433, 14.423], [3.337, 4.184, 15.13], [-4.699, 6.327, 15.572], [-0.274, 5.852, 16.106], [-3.148, 10.362, 16.098], [-1.285, 2.755, 16.247], [-2.163, 7.796, 16.49], [-5.835, 9.214, 16.539], [1.379, 4.257, 16.919], [-2.836, 5.084, 16.601], [-4.731, 6.263, 18.623], [-1.242, 4.804, 18.859], [3.693, 3.811, 18.225], [-3.66, 9.154, 18.527], [-3.839, 3.452, 18.238], [0.484, 2.514, 18.489], [-5.965, 8.824, 19.41], [-2.078, 7.503, 19.483], [-1.969, 1.956, 18.989], [-3.007, 10.78, 20.522], [-2.971, 5.713, 21.033], [1.142, 4.142, 20.431], [-5.3, 10.492, 21.385], [-1.427, 9.09, 21.464], [-1.111, 4.234, 21.745], [-0.236, 1.339, 21.34], [-4.63, 7.834, 21.646], [0.342, 6.844, 21.118], [-3.157, 10.312, 23.542], [-3.803, 4.805, 23.833], [1.149, 3.822, 23.289], [-6.109, 9.165, 23.603], [-2.333, 7.436, 23.123], [-1.984, 2.589, 23.448], [-0.445, 0.75, 24.214], [-4.538, 7.484, 24.548], [-0.521, 5.917, 23.821]]}}, {"contact_face": "(110)", "contact_strains_percent": [3.3, 1.9], "area_angstrom2": 64.2, "formula": "Ga34Sc21Se37Zn32", "electron_barrier_eV": 0.9, "hole_barrier_eV": 1.39, "interface_energy_J_per_m2": 0.07, "rough_electron_barriers_at_the_semiconductors_upper_and_lower_faces_from_the_field_in_its_middle_eV": [0.56, 1.25], "k_mesh": [4, 4, 1], "largest_force_eV_per_angstrom": 0.064, "relaxation_settled": true, "thickest_mixed_layer_angstrom": 3.0, "contact_atoms": 55, "contact_atoms_over_3.6_angstrom_from_the_semiconductors": 35, "structure_from_the_learned_potential": {"lattice_angstrom": [[8.015, 0.0, 0.0], [0.0, 8.015, 0.0], [2.703, 3.086, 41.298]], "species": ["Ga", "Ga", "Sc", "Sc", "Ga", "Ga", "Ga", "Ga", "Sc", "Sc", "Se", "Ga", "Ga", "Zn", "Se", "Se", "Sc", "Se", "Se", "Zn", "Zn", "Zn", "Se", "Se", "Se", "Se", "Zn", "Zn", "Zn", "Zn", "Se", "Se", "Se", "Se", "Zn", "Zn", "Zn", "Zn", "Se", "Se", "Se", "Se", "Zn", "Zn", "Zn", "Zn", "Se", "Se", "Se", "Se", "Zn", "Zn", "Zn", "Zn", "Se", "Se", "Se", "Se", "Zn", "Zn", "Zn", "Zn", "Se", "Se", "Se", "Se", "Zn", "Zn", "Zn", "Zn", "Se", "Se", "Se", "Se", "Zn", "Zn", "Sc", "Se", "Se", "Se", "Sc", "Se", "Zn", "Zn", "Sc", "Sc", "Ga", "Ga", "Ga", "Ga", "Sc", "Sc", "Ga", "Ga", "Ga", "Ga", "Sc", "Sc", "Ga", "Ga", "Ga", "Ga", "Sc", "Sc", "Ga", "Ga", "Ga", "Ga", "Sc", "Sc", "Ga", "Ga", "Ga", "Ga", "Sc", "Sc", "Ga", "Ga", "Ga", "Ga", "Sc", "Sc", "Ga", "Ga"], "cartesian_positions_angstrom": [[0.669, 0.167, -16.608], [4.626, 4.173, -16.494], [3.458, 7.378, -15.906], [7.416, 3.515, -15.82], [2.351, 4.219, -15.0], [6.366, 0.224, -15.012], [5.8, 5.775, -14.918], [1.427, 1.806, -14.844], [0.533, 6.518, -14.148], [4.378, 2.259, -13.983], [2.627, 0.132, -13.52], [7.321, 1.976, -13.434], [3.96, 5.134, -13.345], [6.56, 4.329, -13.071], [7.916, 5.887, -11.634], [4.302, 1.905, -11.278], [5.98, 7.726, -11.01], [7.978, 1.604, -11.13], [4.018, 5.969, -11.109], [1.876, 5.877, -9.966], [2.204, 1.864, -9.935], [6.09, 2.362, -9.63], [1.988, 3.892, -8.552], [1.974, 7.892, -8.525], [5.995, 0.126, -8.447], [6.056, 4.382, -8.492], [4.077, 4.006, -7.154], [7.966, 3.984, -7.099], [3.957, 7.981, -7.05], [8.033, -0.007, -7.046], [3.998, 5.984, -5.662], [3.999, 2.009, -5.692], [0.014, 6.0, -5.659], [0.001, 2.001, -5.659], [6.011, 2.004, -4.25], [6.011, 6.011, -4.25], [2.004, 2.004, -4.25], [2.004, 6.011, -4.25], [6.011, 4.007, -2.834], [6.011, 8.014, -2.834], [2.004, 4.007, -2.834], [2.004, 8.014, -2.834], [0.0, 8.014, -1.417], [0.0, 4.007, -1.417], [4.007, 8.014, -1.417], [4.007, 4.007, -1.417], [0.0, 2.004, 0.0], [0.0, 6.011, 0.0], [4.007, 2.004, 0.0], [4.007, 6.011, 0.0], [2.004, 6.011, 1.417], [2.004, 2.004, 1.417], [6.011, 6.011, 1.417], [6.011, 2.004, 1.417], [2.004, 8.014, 2.834], [2.004, 4.007, 2.834], [6.011, 8.014, 2.834], [6.011, 4.007, 2.834], [4.007, 4.007, 4.25], [4.007, 8.014, 4.25], [0.0, 4.007, 4.25], [0.0, 0.0, 4.25], [4.009, 6.014, 5.662], [4.001, 1.997, 5.666], [-0.009, 6.012, 5.685], [0.018, 2.003, 5.708], [2.009, 5.978, 7.047], [6.004, 2.097, 7.075], [6.003, 5.901, 7.088], [2.036, 2.045, 7.103], [6.057, 8.01, 8.499], [2.134, 7.988, 8.518], [5.679, 3.99, 8.526], [2.01, 4.046, 8.572], [7.778, 4.063, 9.509], [0.083, 0.016, 9.847], [4.124, 7.953, 10.246], [8.014, 5.916, 11.179], [0.236, 2.06, 11.237], [3.933, 2.242, 11.338], [2.175, 4.314, 11.298], [4.041, 6.097, 12.091], [6.103, 2.682, 12.631], [7.447, 0.536, 13.175], [6.507, 5.549, 13.448], [2.371, 1.626, 13.508], [1.192, 4.39, 14.022], [5.132, 0.713, 14.162], [0.909, 7.105, 14.389], [4.642, 3.419, 14.599], [3.602, 6.456, 15.022], [7.482, 2.532, 15.314], [6.432, 7.272, 15.807], [2.29, 3.207, 15.934], [1.765, 0.658, 16.246], [5.86, 4.8, 16.277], [4.658, 1.477, 16.899], [0.669, 5.466, 16.809], [7.473, 0.707, 17.598], [3.522, 4.709, 17.551], [3.004, 7.221, 17.892], [6.94, 3.267, 17.993], [5.813, 6.511, 18.639], [1.788, 2.486, 18.636], [4.616, 3.25, 19.304], [0.653, 7.25, 19.263], [0.074, 4.761, 19.651], [4.062, 0.712, 19.637], [6.896, 1.453, 20.339], [2.89, 5.475, 20.323], [1.73, 0.705, 21.006], [5.724, 4.742, 21.01], [5.145, 7.247, 21.369], [1.16, 3.246, 21.338], [7.99, 6.502, 22.054], [3.985, 2.495, 22.022], [6.865, 3.273, 22.703], [2.82, 7.245, 22.741], [2.181, 4.74, 23.09], [6.27, 0.712, 23.054], [1.082, 1.489, 23.734], [5.071, 5.497, 23.775], [3.954, 0.707, 24.468], [7.864, 4.733, 24.537]]}, "structure_relaxed_in_r2scan": {"lattice_angstrom": [[8.015, 0.0, 0.0], [0.0, 8.015, 0.0], [2.712, 3.086, 41.342]], "species": ["Ga", "Ga", "Sc", "Sc", "Ga", "Ga", "Ga", "Ga", "Sc", "Sc", "Se", "Ga", "Ga", "Zn", "Se", "Se", "Sc", "Se", "Se", "Zn", "Zn", "Zn", "Se", "Se", "Se", "Se", "Zn", "Zn", "Zn", "Zn", "Se", "Se", "Se", "Se", "Zn", "Zn", "Zn", "Zn", "Se", "Se", "Se", "Se", "Zn", "Zn", "Zn", "Zn", "Se", "Se", "Se", "Se", "Zn", "Zn", "Zn", "Zn", "Se", "Se", "Se", "Se", "Zn", "Zn", "Zn", "Zn", "Se", "Se", "Se", "Se", "Zn", "Zn", "Zn", "Zn", "Se", "Se", "Se", "Se", "Zn", "Zn", "Sc", "Se", "Se", "Se", "Sc", "Se", "Zn", "Zn", "Sc", "Sc", "Ga", "Ga", "Ga", "Ga", "Sc", "Sc", "Ga", "Ga", "Ga", "Ga", "Sc", "Sc", "Ga", "Ga", "Ga", "Ga", "Sc", "Sc", "Ga", "Ga", "Ga", "Ga", "Sc", "Sc", "Ga", "Ga", "Ga", "Ga", "Sc", "Sc", "Ga", "Ga", "Ga", "Ga", "Sc", "Sc", "Ga", "Ga"], "cartesian_positions_angstrom": [[0.63, 0.146, -16.598], [4.623, 4.172, -16.493], [3.439, 7.389, -15.869], [7.393, 3.492, -15.843], [2.343, 4.232, -15.015], [6.366, 0.247, -15.016], [5.787, 5.797, -14.922], [1.434, 1.8, -14.864], [0.545, 6.554, -14.122], [4.39, 2.246, -13.993], [2.617, 0.16, -13.475], [7.344, 2.01, -13.419], [3.953, 5.131, -13.365], [6.534, 4.326, -13.074], [7.896, 5.864, -11.627], [4.324, 1.917, -11.261], [5.975, 7.718, -11.012], [7.989, 1.604, -11.116], [4.009, 5.981, -11.133], [1.87, 5.883, -9.973], [2.217, 1.861, -9.949], [6.113, 2.365, -9.62], [1.992, 3.892, -8.549], [1.982, 7.896, -8.519], [6.001, 0.117, -8.44], [6.057, 4.375, -8.472], [4.072, 4.004, -7.154], [7.976, 3.981, -7.097], [3.963, 7.979, -7.058], [8.035, -0.008, -7.056], [3.999, 5.985, -5.653], [3.998, 2.006, -5.682], [0.014, 6.002, -5.651], [0.005, 1.998, -5.651], [6.011, 2.004, -4.25], [6.011, 6.011, -4.25], [2.004, 2.004, -4.25], [2.004, 6.011, -4.25], [6.011, 4.007, -2.834], [6.011, 8.014, -2.834], [2.004, 4.007, -2.834], [2.004, 8.014, -2.834], [0.0, 8.014, -1.417], [0.0, 4.007, -1.417], [4.007, 8.014, -1.417], [4.007, 4.007, -1.417], [0.0, 2.004, 0.0], [0.0, 6.011, 0.0], [4.007, 2.004, 0.0], [4.007, 6.011, 0.0], [2.004, 6.011, 1.417], [2.004, 2.004, 1.417], [6.011, 6.011, 1.417], [6.011, 2.004, 1.417], [2.004, 8.014, 2.834], [2.004, 4.007, 2.834], [6.011, 8.014, 2.834], [6.011, 4.007, 2.834], [4.007, 4.007, 4.25], [4.007, 8.014, 4.25], [0.0, 4.007, 4.25], [0.0, 0.0, 4.25], [4.012, 6.016, 5.651], [4.0, 1.999, 5.656], [-0.001, 6.016, 5.68], [0.021, 2.003, 5.704], [2.017, 5.974, 7.057], [6.002, 2.104, 7.075], [6.007, 5.909, 7.087], [2.04, 2.052, 7.115], [6.06, 8.021, 8.481], [2.156, 7.992, 8.508], [5.676, 4.002, 8.515], [2.021, 4.047, 8.56], [7.784, 4.073, 9.481], [0.098, 0.031, 9.824], [4.138, 7.956, 10.251], [8.008, 5.937, 11.124], [0.23, 2.083, 11.204], [3.906, 2.249, 11.313], [2.172, 4.35, 11.343], [4.067, 6.082, 12.065], [6.122, 2.632, 12.606], [7.435, 0.502, 13.206], [6.559, 5.541, 13.42], [2.331, 1.603, 13.491], [1.174, 4.395, 14.052], [5.114, 0.677, 14.18], [0.936, 7.084, 14.406], [4.669, 3.364, 14.578], [3.611, 6.394, 15.003], [7.503, 2.515, 15.317], [6.461, 7.261, 15.796], [2.336, 3.226, 15.902], [1.763, 0.676, 16.21], [5.838, 4.798, 16.247], [4.678, 1.484, 16.914], [0.656, 5.442, 16.85], [7.482, 0.692, 17.61], [3.511, 4.727, 17.568], [2.983, 7.249, 17.878], [6.942, 3.28, 17.986], [5.797, 6.482, 18.621], [1.762, 2.474, 18.622], [4.596, 3.246, 19.321], [0.629, 7.248, 19.29], [0.068, 4.746, 19.656], [4.06, 0.708, 19.637], [6.898, 1.478, 20.342], [2.877, 5.501, 20.319], [1.709, 0.721, 21.031], [5.721, 4.728, 21.039], [5.147, 7.235, 21.372], [1.153, 3.247, 21.357], [7.981, 6.493, 22.073], [3.964, 2.49, 22.058], [6.841, 3.265, 22.76], [2.8, 7.252, 22.767], [2.221, 4.732, 23.096], [6.261, 0.699, 23.075], [1.073, 1.517, 23.739], [5.068, 5.531, 23.821], [3.936, 0.706, 24.498], [7.874, 4.731, 24.574]]}}], "notes_on_the_results": {"notes": ["in cells 1, 2 and 3 the two interfaces together are rich in the semiconductor's anions, as the search could choose among a face's endings and add atoms; a real contact with fewer to draw on could have another barrier", "in 1 of its 3 cells the two crystals have mixed, so the interface isn't abrupt: the barrier there is that of the mixed layer found, and not of the contact's own crystal and face, and the interface energy includes the heat of that reaction, as far as this thin cell and short search let it go", "the search could add or remove atoms at the chemical potentials given, as if from a reservoir, and the interface energy includes what that gained; had the two crystals been their only source, with pure elements left over, the same cells would give 1.14 J/m², or less if those elements reacted in turn", "the calculated gap is 0.2 to 0.4 eV narrower than the measured one"]}, "run_times": ["structure search with the learned potential PET-MAD, 3 runs (124 to 128 atoms): 627 to 1,126 s each on 16 vCPUs (AMD EPYC).", "r²SCAN relaxation in our DFT code, 3 runs (124 to 128 atoms): 146 to 734 s each on 16 vCPUs (AMD EPYC, Intel Xeon).", "r²SCAN single point in our DFT code (124 atoms): 1,074 s on 16 vCPUs (AMD EPYC).", "r²SCAN single point in our DFT code, 2 runs (124 to 128 atoms): 234 to 385 s each on 16 vCPUs (AMD EPYC)."]}